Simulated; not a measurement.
{"material": "monolayer Sb₂Te₃ on TiSe₂", "family": "contacts to monolayer semiconductors", "design": {"channel": "Sb2Te3", "contact": "TiSe2", "face": null}, "system": "monolayer Sb₂Te₃ on TiSe₂", "channel": "Sb₂Te₃", "contact": "TiSe₂", "contact_structure": "1T", "contact_face": "(0001)", "method": "One unstrained sheet on a slab of the contact, relaxed in r²SCAN+rVV10 by our DFT code, with 0.1 eV of Gaussian smearing, from a structure that the learned potential PET-MAD had chosen and relaxed. The free sheet's HSE06 band edges, with spin–orbit shifts from r²SCAN in VASP, are placed by the electrostatic potential at the sheet's innermost atoms. The values are the cells' weighted mean.", "check_against_measurements": {"summary": "Against published spectra of 18 monolayers on clean conductors (such as those of Bruix et al.), hole barriers were 0.20 eV off (root mean square, and 0.64 at worst), and the change from one channel to another 0.13 eV off, while three monolayer transistors' electron barriers (Xing et al. and Liu et al.) were 0.16 to 0.63 eV under the calculated ones. The change from one contact to another is much less sure: in those spectra it was 0.23 eV off, no better than predicting no change (0.20), and in devices, mostly of thicker flakes that were calculated as one sheet, it was 0.34 eV off against 0.42, a gain that rests on one laboratory's series, with only 5 of 14 large calculated changes measured at half their size or more. One more measured contact gave no result, as its relaxation didn't settle. A later comparison, with one spectrum each of MoSSe, WSSe, PtTe₂, phosphorene, arsenene and PbI₂ (such as that of Sakano et al.), was worse: their hole barriers were 0.38 eV off (0.73 for phosphorene), and a change of channel 0.41 eV, against 0.73 for predicting none. Beyond those, only the dichalcogenides of Mo and W, PtSe₂, InSe and GaSe were compared. The other properties, the metallic compounds and most of the other contacts weren't.", "properties": {"electron barrier": {"bar": "missed, with an error of 0.23 eV in a change of contact in spectra, against 0.20 for predicting no change, though it met the bar in devices and, over all the spectra, for a change of channel", "least_change_taken_as_resolved": "0.45 eV"}, "hole barrier": {"bar": "missed, with an error of 0.23 eV in a change of contact in spectra, against 0.20 for predicting no change, though it met the bar in devices and, over all the spectra, for a change of channel", "least_change_taken_as_resolved": "0.45 eV"}}, "failed": {"a barrier's change between two contacts, against spectra": "an error in a change of 0.23 eV, against a bar of 0.40 and 0.20 for predicting no change, though it beat that against devices"}}, "limits": "This is an ideal, clean and static contact to an undoped sheet, unlike a metal that is evaporated straight onto one. The free sheet's edges are moved rigidly, which leaves out the contact's screening of the gap and the mixing of their states. Barriers read from transistors can be far lower. Only pure Fe, Co and Ni have spin, and no charge density wave is looked for, though a contact's free top layer can relax into one. The sheet can shift one thin slab's work function by up to about 0.3 eV.", "definitions": "The electron barrier is the sheet's conduction edge less the Fermi level, and the hole barrier the Fermi level less its valence edge. The spacing is between the two facing planes of atoms. The work of separation parts the two without letting either relax.", "free_sheet": {"structure": "quintuple layer", "lattice_A": [4.263, 4.263], "ionisation_energy_eV": 5.16, "electron_affinity_eV": 4.426}, "values": {"electron_barrier_eV": 0.534, "hole_barrier_eV": 0.2, "work_function_of_slab_underside_eV": 5.523, "vacuum_level_change_on_adding_sheet_eV": -0.547, "rigid_work_of_separation_J_per_m2": 0.273, "spacing_between_outer_planes_A": 3.401}, "cells": [{"contact_thickness": "2 layers", "contact_strains": [0.0008, 0.0008], "area_A2": 141.67, "weight": 1, "values": {"electron_barrier_eV": 0.534, "hole_barrier_eV": 0.2, "work_function_of_slab_underside_eV": 5.523, "vacuum_level_change_on_adding_sheet_eV": -0.547, "rigid_work_of_separation_J_per_m2": 0.273, "spacing_between_outer_planes_A": 3.401}, "largest_force_eV_per_A": 0.02, "structure_from_learned_potential": {"cell_A": [[12.79, 0.0, 0.0], [-6.395, 11.076, 0.0], [0.0, 0.0, 34.007]], "symbols": ["Sb", "Sb", "Te", "Te", "Te", "Sb", "Sb", "Te", "Te", "Te", "Sb", "Sb", "Te", "Te", "Te", "Sb", "Sb", "Te", "Te", "Te", "Sb", "Sb", "Te", "Te", "Te", "Sb", "Sb", "Te", "Te", "Te", "Sb", "Sb", "Te", "Te", "Te", "Sb", "Sb", "Te", "Te", "Te", "Sb", "Sb", "Te", "Te", "Te", "Se", "Se", "Se", "Se", "Se", "Se", "Se", "Se", "Se", "Se", "Se", "Se", "Se", "Ti", "Ti", "Ti", "Ti", "Ti", "Ti", "Ti", "Ti", "Ti", "Ti", "Ti", "Ti", "Ti", "Se", "Se", "Se", "Se", "Se", "Se", "Se", "Se", "Se", "Se", "Se", "Se", "Se", "Se", "Se", "Se", "Se", "Se", "Se", "Se", "Se", "Se", "Se", "Se", "Se", "Se", "Ti", "Ti", "Ti", "Ti", "Ti", "Ti", "Ti", "Ti", "Ti", "Ti", "Ti", "Ti", "Ti", "Se", "Se", "Se", "Se", "Se", "Se", "Se", "Se", "Se", "Se", "Se", "Se", "Se"], "positions_A": [[-0.427, 1.375, 21.288], [-0.434, 3.836, 25.297], [1.705, 2.619, 23.31], [-0.433, 1.377, 27.007], [-0.444, 3.853, 19.588], [-2.554, 5.065, 21.288], [-2.558, 7.525, 25.295], [-0.444, 6.301, 23.312], [-2.561, 5.067, 27.007], [-2.547, 7.536, 19.598], [-4.675, 8.754, 21.315], [-4.696, 11.215, 25.296], [-2.56, 9.994, 23.329], [-4.699, 8.765, 27.005], [-4.677, 11.212, 19.598], [3.826, 1.366, 21.314], [3.823, 3.834, 25.292], [5.973, 2.596, 23.313], [3.838, 1.377, 27.005], [3.801, 3.818, 19.622], [1.692, 5.07, 21.307], [1.702, 7.534, 25.292], [3.834, 6.3, 23.302], [1.704, 5.061, 27.004], [1.699, 7.573, 19.62], [-0.429, 8.772, 21.314], [-0.434, 11.222, 25.296], [1.709, 9.983, 23.313], [-0.432, 8.754, 27.005], [-0.441, 11.222, 19.598], [8.097, 1.378, 21.293], [8.095, 3.831, 25.296], [10.231, 2.605, 23.304], [8.099, 1.378, 27.006], [8.095, 3.808, 19.596], [5.97, 5.055, 21.313], [5.968, 7.523, 25.291], [8.09, 6.297, 23.31], [5.969, 5.073, 27.003], [6.007, 7.514, 19.627], [3.843, 8.771, 21.311], [3.834, 11.222, 25.296], [5.975, 10.003, 23.309], [3.827, 8.76, 27.003], [3.861, 11.235, 19.595], [-0.013, 0.005, 16.162], [3.451, 0.873, 16.171], [1.003, 3.419, 16.151], [-1.475, 5.97, 16.168], [-3.957, 8.535, 16.164], [6.888, 1.72, 16.165], [4.439, 4.287, 16.101], [1.978, 6.806, 16.103], [-0.491, 9.367, 16.17], [10.326, 2.565, 16.184], [7.853, 5.143, 16.14], [5.388, 7.676, 16.091], [2.94, 10.208, 16.142], [1.486, 1.398, 14.639], [4.939, 2.256, 14.622], [2.473, 4.8, 14.578], [0.002, 7.358, 14.622], [-2.452, 9.925, 14.656], [8.379, 3.117, 14.639], [5.921, 5.674, 14.568], [3.439, 8.221, 14.568], [0.984, 10.778, 14.634], [-0.971, 3.95, 14.643], [-3.428, 6.522, 14.632], [6.891, 9.083, 14.611], [10.819, 0.553, 14.638], [-0.496, 1.993, 13.12], [2.953, 2.823, 13.093], [0.472, 5.394, 13.097], [-1.975, 7.968, 13.114], [-4.419, 10.522, 13.112], [6.409, 3.685, 13.091], [3.931, 6.251, 13.057], [1.45, 8.818, 13.091], [5.406, 0.282, 13.114], [9.842, 4.551, 13.118], [7.396, 7.122, 13.085], [4.916, 9.684, 13.089], [8.849, 1.147, 13.118], [0.0, 0.0, 10.046], [3.443, 0.852, 10.046], [0.984, 3.408, 10.046], [-1.476, 5.964, 10.046], [-3.935, 8.52, 10.046], [6.887, 1.704, 10.046], [4.427, 4.26, 10.046], [1.968, 6.816, 10.046], [-0.492, 9.372, 10.046], [10.33, 2.556, 10.046], [7.871, 5.112, 10.046], [5.411, 7.668, 10.046], [2.952, 10.224, 10.046], [1.476, 1.42, 8.52], [4.919, 2.272, 8.52], [2.46, 4.828, 8.52], [0.0, 7.384, 8.52], [-2.46, 9.94, 8.52], [8.363, 3.124, 8.52], [5.903, 5.68, 8.52], [3.443, 8.236, 8.52], [0.984, 10.792, 8.52], [-0.984, 3.976, 8.52], [-3.443, 6.532, 8.52], [6.887, 9.088, 8.52], [10.822, 0.568, 8.52], [-0.492, 1.988, 7.0], [2.952, 2.84, 7.0], [0.492, 5.396, 7.0], [-1.968, 7.952, 7.0], [-4.427, 10.508, 7.0], [6.395, 3.692, 7.0], [3.935, 6.248, 7.0], [1.476, 8.804, 7.0], [5.411, 0.284, 7.0], [9.838, 4.544, 7.0], [7.379, 7.1, 7.0], [4.919, 9.656, 7.0], [8.855, 1.136, 7.0]]}, "structure_after_dft": {"cell_A": [[12.79, 0.0, 0.0], [-6.395, 11.076, 0.0], [0.0, 0.0, 34.007]], "symbols": ["Sb", "Sb", "Te", "Te", "Te", "Sb", "Sb", "Te", "Te", "Te", "Sb", "Sb", "Te", "Te", "Te", "Sb", "Sb", "Te", "Te", "Te", "Sb", "Sb", "Te", "Te", "Te", "Sb", "Sb", "Te", "Te", "Te", "Sb", "Sb", "Te", "Te", "Te", "Sb", "Sb", "Te", "Te", "Te", "Sb", "Sb", "Te", "Te", "Te", "Se", "Se", "Se", "Se", "Se", "Se", "Se", "Se", "Se", "Se", "Se", "Se", "Se", "Ti", "Ti", "Ti", "Ti", "Ti", "Ti", "Ti", "Ti", "Ti", "Ti", "Ti", "Ti", "Ti", "Se", "Se", "Se", "Se", "Se", "Se", "Se", "Se", "Se", "Se", "Se", "Se", "Se", "Se", "Se", "Se", "Se", "Se", "Se", "Se", "Se", "Se", "Se", "Se", "Se", "Se", "Ti", "Ti", "Ti", "Ti", "Ti", "Ti", "Ti", "Ti", "Ti", "Ti", "Ti", "Ti", "Ti", "Se", "Se", "Se", "Se", "Se", "Se", "Se", "Se", "Se", "Se", "Se", "Se", "Se"], "positions_A": [[-0.432, 1.374, 21.258], [-0.43, 3.84, 25.249], [1.704, 2.611, 23.266], [-0.43, 1.378, 26.949], [-0.441, 3.845, 19.56], [-2.554, 5.066, 21.258], [-2.558, 7.53, 25.256], [-0.439, 6.3, 23.266], [-2.561, 5.066, 26.949], [-2.554, 7.532, 19.559], [-4.68, 8.758, 21.272], [-4.69, 11.22, 25.256], [-2.56, 9.992, 23.281], [-4.695, 8.762, 26.952], [-4.685, 11.215, 19.559], [3.827, 1.366, 21.268], [3.83, 3.836, 25.25], [5.97, 2.597, 23.268], [3.838, 1.378, 26.953], [3.813, 3.825, 19.588], [1.693, 5.063, 21.282], [1.704, 7.535, 25.25], [3.834, 6.298, 23.262], [1.704, 5.066, 26.947], [1.698, 7.555, 19.586], [-0.432, 8.77, 21.268], [-0.43, 11.222, 25.257], [1.705, 9.987, 23.269], [-0.429, 8.756, 26.954], [-0.437, 11.222, 19.559], [8.096, 1.381, 21.264], [8.097, 3.833, 25.249], [10.231, 2.605, 23.257], [8.101, 1.376, 26.95], [8.095, 3.817, 19.566], [5.972, 5.061, 21.287], [5.971, 7.527, 25.249], [8.095, 6.297, 23.266], [5.968, 5.069, 26.946], [5.986, 7.52, 19.593], [3.834, 8.771, 21.286], [3.839, 11.222, 25.249], [5.973, 9.998, 23.265], [3.833, 8.76, 26.946], [3.849, 11.23, 19.565], [-0.01, -0.005, 16.183], [3.454, 0.862, 16.196], [1.006, 3.411, 16.171], [-1.468, 5.959, 16.189], [-3.95, 8.524, 16.188], [6.892, 1.713, 16.187], [4.441, 4.278, 16.127], [1.985, 6.8, 16.129], [-0.485, 9.359, 16.196], [10.331, 2.556, 16.196], [7.86, 5.13, 16.161], [5.396, 7.665, 16.119], [2.948, 10.202, 16.163], [1.473, 1.413, 14.663], [4.922, 2.273, 14.65], [2.462, 4.817, 14.608], [-0.002, 7.376, 14.651], [-2.462, 9.94, 14.677], [8.364, 3.13, 14.655], [5.907, 5.687, 14.598], [3.432, 8.234, 14.601], [0.974, 10.792, 14.663], [-0.983, 3.968, 14.659], [-3.44, 6.536, 14.658], [6.879, 9.092, 14.64], [10.809, 0.566, 14.654], [-0.489, 1.986, 13.143], [2.956, 2.819, 13.122], [0.48, 5.391, 13.123], [-1.967, 7.96, 13.144], [-4.415, 10.512, 13.142], [6.41, 3.68, 13.117], [3.936, 6.246, 13.084], [1.457, 8.813, 13.12], [5.411, 0.277, 13.144], [9.847, 4.546, 13.142], [7.4, 7.113, 13.114], [4.922, 9.674, 13.114], [8.852, 1.139, 13.142], [0.0, 0.0, 10.066], [3.443, 0.852, 10.066], [0.984, 3.408, 10.066], [-1.476, 5.964, 10.066], [-3.935, 8.52, 10.066], [6.887, 1.704, 10.066], [4.427, 4.26, 10.066], [1.968, 6.816, 10.066], [-0.492, 9.372, 10.066], [10.33, 2.556, 10.066], [7.871, 5.112, 10.066], [5.411, 7.668, 10.066], [2.952, 10.224, 10.066], [1.476, 1.42, 8.549], [4.919, 2.272, 8.549], [2.46, 4.828, 8.549], [0.0, 7.384, 8.549], [-2.46, 9.94, 8.549], [8.363, 3.124, 8.549], [5.903, 5.68, 8.549], [3.443, 8.236, 8.549], [0.984, 10.792, 8.549], [-0.984, 3.976, 8.549], [-3.443, 6.532, 8.549], [6.887, 9.088, 8.549], [10.822, 0.568, 8.549], [-0.492, 1.988, 7.023], [2.952, 2.84, 7.023], [0.492, 5.396, 7.023], [-1.968, 7.952, 7.023], [-4.427, 10.508, 7.023], [6.395, 3.692, 7.023], [3.935, 6.248, 7.023], [1.476, 8.804, 7.023], [5.411, 0.284, 7.023], [9.838, 4.544, 7.023], [7.379, 7.1, 7.023], [4.919, 9.656, 7.023], [8.855, 1.136, 7.023]]}}], "run_times": ["starting structure from the learned potential PET-MAD (123 atoms): 43 s on 16 vCPUs (AMD EPYC).", "r²SCAN+rVV10 relaxation in our DFT code (123 atoms): 2,377 s on 60 vCPUs (Intel Xeon).", "r²SCAN+rVV10 single point in our DFT code (123 atoms): 383 s on 60 vCPUs (Intel Xeon).", "r²SCAN+rVV10 single points on the whole and its two parts in our DFT code (123 atoms): 461 s on 60 vCPUs (Intel Xeon)."]}